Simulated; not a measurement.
{"formula": "Cs4K3BaCl8", "space_group": "R-3m", "property": "electric field gradients and quadrupole couplings", "method": {"name": "r²SCAN+rVV10", "program": "dft", "known_error": "In our tests on 74 crystals, 83 quadrupole couplings of various elements lay typically 10% from the measured ones, and within 25% four times in five, though small ones can be far off."}, "notes": ["The gradients are for atoms at rest. Vzz is the tensor's principal value of largest size. A coupling is the size of eQVzz/h, for the isotope's tabulated quadrupole moment Q (Stone, IAEA, INDC(NDS)-0833, 2021). A site's number counts its element's sites in the structure's order."], "caution": "Some of these results are doubtful; see the notes after them.", "values": {"sites": {"Cs1": {"Vzz_1e21_V_per_m2": -5.84, "asymmetry": 0.0, "isotope": "133Cs", "quadrupole_coupling_size_MHz": 0.484, "highest_NQR_line_MHz": 0.104}, "Cs2": {"Vzz_1e21_V_per_m2": -5.87, "asymmetry": 0.33, "isotope": "133Cs", "quadrupole_coupling_size_MHz": 0.487, "highest_NQR_line_MHz": 0.103}, "K": {"Vzz_1e21_V_per_m2": 0.8, "asymmetry": 0.46, "isotope": "39K", "quadrupole_coupling_size_MHz": 1.16, "highest_NQR_line_MHz": 0.603}, "Ba": {"Vzz_1e21_V_per_m2": 3.85, "asymmetry": 0.0, "isotope": "137Ba", "quadrupole_coupling_size_MHz": 22.0, "highest_NQR_line_MHz": 11.0}, "Cl1": {"Vzz_1e21_V_per_m2": -0.25, "asymmetry": 0.0, "Vzz_axis": "along c", "isotope": "35Cl", "quadrupole_coupling_size_MHz": 0.496, "highest_NQR_line_MHz": 0.248}, "Cl2": {"Vzz_1e21_V_per_m2": 0.92, "asymmetry": 0.35, "Vzz_axis": "towards a neighbouring Ba", "isotope": "35Cl", "quadrupole_coupling_size_MHz": 1.81, "highest_NQR_line_MHz": 0.925}}}, "structure": {"cell": {"a": 9.211, "c": 23.414}, "sites": [["Cs", "3a", 0, 0, 0], ["Cs", "9e", 0.5, 0, 0], ["K", "9d", 0.5, 0, 0.5], ["Ba", "3b", 0, 0, 0.5], ["Cl", "6c", 0, 0, 0.2388], ["Cl", "18h", 0.1655, 0.8345, 0.5706]], "relaxed_in": "r²SCAN+rVV10", "starting_structure": "a calculated one from the Alexandria database"}, "ground_state": {"method": "r²SCAN+rVV10", "program": "dft", "energy_above_hull_meV_per_atom": 68, "magnetic_order": "none"}, "notes_on_the_results": {"notes": ["By Löwdin's projections, Cl1's p orbital along the axis of Vzz holds 1.88 electrons, and the two across it 1.88 each on average; Cl2's p orbital along the axis of Vzz holds 1.83 electrons, and the two across it 1.87 each on average. These counts move charge from anions to cations, so they compare only between sites with like neighbours, and to about 0.03 electron. In our tests an imbalance of under 0.2 electron followed the gradient poorly.", "At Cs1, Cs2, K and Ba, a coarser mesh of k-points may change the gradient by up to a quarter, or by 0.04 × 10²¹ V/m² where it is small.", "The remaining notes are on the crystal's structure and ground state.", "The ground state's Fermi level lies about 0.5 eV above a gap of about 5.3 eV, with 1 electron between them for every 16 atoms."]}, "run_times": {"this_property": ["r²SCAN+rVV10 single point with electric field gradients, 2 runs (16 atoms): 17 s (7×7×7 k-mesh) and 26 s (196 k-points) on 16 vCPUs (Intel Xeon).", "r²SCAN+rVV10 single point (16 atoms, 432 k-points): 37 s on 16 vCPUs (Intel Xeon).", "Together these used 21 vCPU-minutes."]}}